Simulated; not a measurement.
{"formula": "Li2B6O9F2", "space_group": "Cc", "property": "point defect", "of": {"defect": "Li vacancy", "site": ["Li", "4a", 0.0807, 0.2545, 0.17]}, "method": {"name": "r²SCAN supercell at one k-point, searched from several starting structures in PBEsol, corrected for its size, and set against HSE06's band edges", "program": "VASP 6.6.1, with our DFT code for the band edges and the permittivity, and pydefect 0.10.1 for the correction"}, "notes": ["Only the nearest neighbours are listed, so longer bonds may be left out.", "The remaining notes are on the crystal's structure and ground state.", "The gap in r²SCAN is typically 20 to 30% too narrow, by our tests."], "caution": "Some of these results are doubtful; see the notes after them.", "values": {"stable_charges": null, "transition_levels": null, "formation_energy_with_fermi_level_at_valence_band_top_eV": null, "formation_energy_with_fermi_level_in_mid_gap_eV": null}, "structure": {"cell": {"a": 4.817, "b": 16.19, "c": 10.027, "beta": 91.91}, "sites": [["Li", "4a", 0, 0.036, 0], ["Li", "4a", 0.0807, 0.2545, 0.17], ["B", "4a", -0.007, 0.0951, 0.707], ["B", "4a", 0.039, 0.3683, 0.6027], ["B", "4a", 0.2295, 0.2573, 0.4608], ["B", "4a", 0.245, 0.4663, 0.765], ["B", "4a", 0.3429, 0.1634, 0.8754], ["B", "4a", 0.4835, 0.148, 0.3419], ["O", "4a", 0.0235, 0.269, 0.3651], ["O", "4a", 0.1549, 0.4178, 0.868], ["O", "4a", 0.1813, 0.153, 0.7664], ["O", "4a", 0.192, 0.4442, 0.6355], ["O", "4a", 0.2514, 0.3057, 0.5701], ["O", "4a", 0.342, 0.1174, 0.9892], ["O", "4a", 0.3822, 0.1636, 0.2157], ["O", "4a", 0.3951, 0.4656, 0.3027], ["O", "4a", 0.4248, 0.1974, 0.4483], ["F", "4a", 0.1241, 0.054, 0.6004], ["F", "4a", 0.2654, 0.3597, 0.1516]], "relaxed_in": "r²SCAN", "starting_structure": "a calculated one from the Materials Project"}, "ground_state": {"method": "r²SCAN", "program": "our DFT code", "energy_above_hull_meV_per_atom": 0, "magnetic_order": "none"}, "notes_on_the_results": {"notes": ["Charges from +3 to −1 were calculated, in a supercell of 114 atoms whose images lie 10.9 Å apart. There, at one mean-value k-point, away from Γ, VASP relaxed 16 defect structures with PBEsol, and then, with r²SCAN, the best at each charge that the defect held. A relaxation stops, often at its first step in the second functional, once it is predicted to gain under 4 meV more in the first or 8 meV in the second, and that gain is counted. One that runs out of steps may have up to 50 meV left. The size correction (after Kumagai and Oba) uses a static permittivity of 4.5 to 4.9 by axis. Of two sites it is on the one that is lowest at a charge of −1, by 0.07 eV in PBEsol. Its other charges were started only there, and on another site its levels may differ.", "The band edges are HSE06's, by our DFT code, 8.1 eV apart. Aligned by the mean electrostatic potential, HSE06's valence-band top lies 0.85 eV below r²SCAN's, and its conduction-band bottom 0.34 eV above r²SCAN's, whose gap is 6.93 eV with the supercell's settings. Unless it is said below, a deep level stays put while those edges move, so its depth changes by that edge's shift.", "The defect's levels aren't settled, since at a charge of 0 a run didn't finish or didn't settle.", "The study goes on without counting those runs of the defect, so none of the numbers below is settled. As the Fermi level rises through the gap, the defect's charge goes from +1 to 0, then −1. (+1/0) isn't settled: it comes out 0.24 eV above the valence-band top and 7.88 eV below the conduction-band bottom, but would move towards the trapped hole's level by as much as that one is too deep. The crossing (+1/−1) doesn't depend on that, and lies 1.38 eV above the valence-band top. (0/−1) lies 2.53 eV above the valence-band top and 5.59 eV below the conduction-band bottom: its hole traps itself on a single O (one with 2 B neighbours). That comes from the closed shell's own orbital, counted from the band edge, which avoids the self-interaction that spreads such a carrier. This level moves with that edge, so HSE06's shift is no part of its depth. A missing state could only deepen the acceptor level.", "At a charge of −1, its nearest F (at first 1.93 Å away) moves about 0.15 Å outwards, and its 3 nearest O (at first 2.00 to 2.11 Å away) move about 0.1 Å outwards. At a charge of +1, one F atom nearby moves 2.0 Å, and then has 1 B at 1.38 Å, and two O have formed a bond of 1.48 Å. At a charge of 0 the defect has the trapped hole. 87% of its orbital is on one O. The O's 2 bonds to B, of 1.34 to 1.45 Å, lengthen by between 0.02 and 1.03 Å. The angle between those two bonds closes from 125° to 115°. A bond breaks between one B and one O, which part from 1.45 to 2.48 Å.", "Formation energy, not settled: 0.23 eV with the Fermi level in mid-gap (1.52 eV at the valence-band top and −3.83 eV at the conduction-band bottom), under the conditions of growth that favour the defect most, with a chemical potential, counted from the element at 0 K, of −3.68 eV for Li, in equilibrium with O₂ gas at 1000 K and 1 bar, solid LiB₆O₉F from the Materials Project and solid Li₂B₃O₄F₃ from the Materials Project. Under the conditions that favour it least, it costs 1.61 eV more. Where the energy is below zero, the defect would form until it had moved the Fermi level.", "At a charge of 0 the defect can capture an electron from the conduction-band bottom, which frees 5.59 eV. Its luminescence isn't settled, since its levels aren't, so these numbers are only for information. The atoms then move, by 7.0 amu^½ Å in mass-weighted distance, and give 2.98 eV to phonons, so the emission peaks at 2.61 eV. Of that relaxation, 0.44 eV is the correction for the cell's size, mostly for the ions' polarisation beyond it. The motion and its forces are only those within the cell. By the forces that set off that motion, the phonons' mean energy is 77 meV, and so the Huang–Rhys factor is 38. That makes the band 1.13 eV wide at half its height in the cold, and 1.19 eV at 300 K. The two states' parabolas cross 0.57 eV up, which is the classical barrier to capture without light. Any error in HSE06's gap passes into these energies.", "At a charge of 0 at least one starting structure didn't settle, or rearranged the whole cell, and is left out."], "on_the_method": {"known_error": "This sort of defect wasn't checked systematically, but donors' levels deeper than 0.1 eV were 0.4 eV from measured ones on average, and anion vacancies' 0.6 eV; formation energies were 0.5 eV off for Schottky and Frenkel pairs, nearly all in halides, and a like calculation of neutral oxygen vacancies was 0.8 eV off."}}, "run_times": {"this_property": ["Our DFT code, r²SCAN single point (38 atoms, 30 k-points): 26 s on 4 vCPUs (Intel Xeon).", "Our DFT code, HSE06 single point with band energies (38 atoms, 20 k-points, bands at 1 k-point): 94 s on 16 vCPUs (AMD EPYC).", "Our DFT code, r²SCAN single point with band energies (38 atoms, 48 k-points, bands at 4 k-points): 9 s on 16 vCPUs (AMD EPYC).", "Our DFT code, r²SCAN DFPT Γ-point phonons, permittivity and Born charges with their ground state (38 atoms, 30 k-points, further k-points of its own for the field's response): 99 s on 16 vCPUs (AMD EPYC).", "pydefect, finite-size charge corrections, 27 runs: 2 to 5 s each on 4 vCPUs, summing to 69 s.", "Its runs, timed or not, include those on the perfect crystal, and any on an element, but not those behind its hull of competing phases."]}}